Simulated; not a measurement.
{"material": "amorphous SiO₂/largely crystalline HfO₂ with an oxide layer of 75% Ga and 25% Mo", "family": "dipole layers between amorphous silica and largely crystalline hafnia", "design": {"dopant": "Mo", "codopant": "Ga", "share": 75}, "added_cations_1e14_per_cm2": {"Ga": 5.44, "Mo": 1.81}, "method": "Learned potentials made this structure. NEP89 quenched the two films, and PET-MAD relaxed them, and then, with every mass set to 25 u, melted the middle of the stack at 5000 K, held it at 3200 K for 4.5 ps, cooled it to 1400 K in 9 ps and then to 100 K, and relaxed it. r²SCAN at 500 eV (PAW, Γ point, dipole correction) then relaxed it for up to 12 steps, towards 0.12 eV/Å. Atoms tagged 0 stayed where the potentials put them, and those tagged 2 moved as one body. The undoped stacks' and crystalline oxides' values were calculated beforehand in the DFT code, with the same PAW files. A threshold shift is the vacuum step of a blank, which is the same stack with a layer of HfO₂, less this stack's.", "check_against_measurements": "This method missed its check: for six elements, differences between mean shifts were 0.32 V off, where 0.25 was allowed and predicting no change gives 0.44. That supports a large change's direction, and not its size. The other quantities are unchecked. No measured shift was compared for Ga. No measured shift was compared for Mo.", "limits": "There is no silicon channel, gate metal or fixed charge, and the layer was put at the interface by hand. The potentials have no explicit long-range electrostatics. PET-MAD's energies favour large dipoles more than r²SCAN's do, so it probably exaggerates differences between layers. The slab's free faces can set its gap. The melt's height is fixed by an assumed volume for each oxide, which the added thickness mostly repeats.", "note": "This is one small glass. Its step scatters from glass to glass by 0.6 to 1.2 V, depending on the layer, so only the mean of many is a prediction. A state's shares are as the DFT code divides it among the atoms, and another division would give other shares.", "zero_of_the_shifts": "The blank only adds HfO₂ to HfO₂, which should shift nothing, yet its vacuum step lies 0.26 ± 0.05 V from that of the stack with no layer, for an unknown cause. So the zero of these shifts is unsure by about that much, and those from the blank were mostly more negative than the measured ones.", "threshold_shift_of_all_cells_V": {"mean": 0.204, "standard_error": 0.068, "cells": 126, "mean_from_the_stack_with_no_layer": 0.467}, "r2SCAN": {"vacuum_step_hafnia_less_silica_eV": -2.029, "slab_gap_eV": 3.285, "highest_filled_state_shares": {"O": 0.95, "Si": 0.02, "Hf": 0.01, "Ga": 0.03, "Mo": 0.0}, "lowest_empty_state_shares": {"O": 0.42, "Si": 0.01, "Hf": 0.03, "Ga": 0.01, "Mo": 0.53}, "threshold_shift_V": 0.479, "largest_force_left_eV_per_angstrom": 0.113, "dopants": {"Ga": {"effective_coordination_number": 3.89, "oxygen_bond_angstrom": 1.842, "share_of_its_oxygens_on_Si": 0.19, "share_of_its_oxygens_on_Hf": 0.81}, "Mo": {"effective_coordination_number": 3.72, "oxygen_bond_angstrom": 1.769, "share_of_its_oxygens_on_Si": 0.12, "share_of_its_oxygens_on_Hf": 0.5}}, "Si_O_Si_bridges": 45, "oxygens_on_one_Si": 6, "O_O_bonds": 0}, "structure_from_the_learned_potentials": {"cell_angstrom": [10.5, 10.5, 29.0], "elements": "O O Si O O O O O O O Si O O O Si Si O O Si Si O O Si Si O O Si O Si Si O Si Si Si Si Si O Si Si O Si O Si O O O O O Si O O O O O O Si O O O O O O O Si O O Si O O O O O Hf O O Hf O O O O O Hf Hf Hf O Hf O O O O Hf O O O Hf O O Hf Hf O O O O O O O Hf O O O Hf Hf Hf O O O O O O O O Hf O O O Hf Hf Hf O Hf O Hf O O Hf O O O O Hf Hf Hf O O O O O Ga Ga O O O O Ga O Ga O O O O Mo Ga Ga O O O Mo", "tags": "01011101001011010000100101111100011100000000010100001111011111011111100021121221221111222221221111221121121221112112212122112112122221121122122111111111111111111111111", "positions_angstrom": [[8.918, 8.432, 8.266], [3.257, 0.2, 12.074], [9.775, 1.052, 7.033], [7.731, 9.857, 10.023], [9.911, 8.497, 10.73], [5.593, 0.384, 10.967], [4.837, 8.443, 7.864], [0.05, 7.24, 13.078], [6.283, 1.078, 8.48], [0.777, 1.049, 6.445], [4.701, 6.877, 11.388], [5.702, 6.305, 5.436], [0.719, 0.542, 11.095], [4.938, 6.694, 9.822], [7.134, 6.383, 6.308], [1.681, 10.32, 12.19], [3.78, 4.45, 5.181], [2.109, 9.531, 5.32], [1.842, 8.138, 6.162], [5.511, 2.351, 7.835], [1.22, 0.112, 13.699], [2.535, 3.349, 7.135], [4.111, 5.93, 5.832], [8.562, 3.37, 10.295], [6.579, 3.515, 7.612], [1.691, 8.728, 11.852], [0.359, 1.558, 9.9], [3.309, 6.13, 11.612], [0.509, 7.674, 11.58], [8.56, 8.465, 9.852], [4.159, 5.885, 7.456], [8.142, 3.76, 7.334], [2.794, 3.078, 8.704], [2.521, 3.855, 13.474], [2.112, 5.247, 10.953], [9.482, 6.526, 14.039], [8.94, 2.442, 6.733], [2.239, 0.499, 6.019], [9.228, 8.556, 6.676], [8.087, 7.658, 5.906], [5.133, 6.892, 8.299], [8.111, 5.044, 6.309], [3.501, 2.99, 5.87], [4.367, 2.756, 8.903], [4.866, 2.257, 6.36], [10.062, 2.809, 10.57], [2.849, 6.98, 5.513], [8.023, 4.55, 11.261], [3.508, 9.333, 8.194], [3.264, 0.193, 7.3], [6.653, 6.576, 7.85], [2.259, 8.384, 7.731], [7.787, 7.167, 10.527], [0.93, 6.352, 10.729], [1.685, 4.217, 12.13], [4.313, 9.919, 11.15], [0.204, 7.961, 6.218], [2.472, 4.438, 9.594], [7.578, 2.082, 10.406], [5.932, 6.092, 12.07], [4.722, 8.458, 11.753], [1.519, 3.142, 14.589], [8.663, 4.085, 8.845], [6.837, 0.708, 9.977], [3.541, 9.704, 9.735], [8.187, 6.277, 13.129], [7.508, 6.031, 11.683], [1.784, 1.962, 9.249], [10.07, 5.299, 14.867], [9.102, 10.183, 6.424], [2.8, 1.732, 5.088], [9.939, 0.973, 8.653], [10.344, 7.997, 23.486], [3.331, 1.896, 18.513], [10.324, 7.545, 17.747], [6.844, 2.75, 23.488], [1.511, 5.167, 20.193], [1.597, 4.043, 23.86], [3.344, 1.274, 22.098], [8.535, 5.01, 20.288], [10.342, 9.249, 21.902], [3.344, 2.748, 23.486], [3.269, 3.423, 19.94], [10.089, 3.77, 19.756], [8.388, 2.457, 20.022], [1.289, 1.244, 18.451], [8.594, 1.604, 23.912], [3.344, 6.525, 22.1], [6.845, 6.524, 22.1], [8.592, 9.293, 23.86], [8.594, 5.412, 22.387], [9.183, 9.877, 16.871], [10.345, 6.527, 22.096], [1.593, 1.602, 23.91], [10.263, 3.869, 16.259], [4.961, 5.789, 16.419], [3.657, 2.771, 13.104], [1.426, 6.288, 18.496], [3.344, 7.998, 23.487], [5.093, 1.602, 23.912], [10.154, 0.078, 19.226], [4.104, 9.89, 17.938], [10.343, 1.276, 22.099], [2.052, 10.461, 19.99], [1.964, 5.563, 16.522], [5.094, 6.852, 23.912], [6.845, 8.906, 19.759], [6.843, 9.248, 21.904], [10.343, 3.999, 21.906], [7.313, 8.004, 17.753], [6.827, 3.823, 19.796], [6.218, 4.024, 16.465], [6.845, 7.997, 23.487], [1.658, 0.314, 16.477], [5.149, 2.514, 20.192], [5.09, 4.043, 23.861], [8.59, 4.044, 23.862], [6.372, 2.612, 17.927], [6.844, 1.275, 22.1], [5.063, 10.268, 20.278], [8.596, 6.852, 23.912], [5.094, 0.162, 22.387], [7.356, 0.552, 15.512], [1.348, 2.627, 19.964], [3.344, 3.998, 21.902], [3.337, 8.934, 19.706], [4.901, 6.156, 18.501], [1.592, 0.162, 22.385], [5.068, 5.078, 20.262], [5.094, 5.412, 22.388], [5.093, 9.292, 23.86], [8.592, 0.163, 22.387], [6.843, 3.997, 21.904], [3.415, 4.657, 18.381], [5.179, 1.116, 18.716], [1.592, 9.293, 23.858], [1.402, 7.929, 19.826], [7.126, 0.147, 18.764], [3.344, 9.247, 21.903], [10.344, 2.748, 23.488], [3.364, 9.81, 16.066], [1.593, 5.413, 22.388], [1.592, 6.852, 23.912], [8.306, 1.546, 13.129], [6.66, 5.112, 18.187], [8.666, 8.373, 20.062], [9.862, 1.961, 15.373], [10.392, 8.918, 20.012], [1.054, 1.351, 14.977], [4.416, 0.483, 15.013], [8.195, 3.674, 16.023], [8.921, 7.609, 15.198], [1.44, 2.854, 17.047], [2.857, 3.889, 16.71], [3.212, 5.134, 14.147], [4.66, 2.161, 14.436], [4.36, 3.152, 16.057], [9.902, 2.324, 18.055], [6.352, 2.926, 14.581], [3.2, 7.338, 18.272], [8.017, 1.917, 14.752], [3.366, 6.327, 15.464], [8.678, 1.116, 18.712], [3.279, 8.079, 15.261], [10.372, 4.887, 18.067], [5.228, 7.741, 19.725], [8.886, 8.214, 16.919]]}, "structure_after_r2SCAN": {"cell_angstrom": [10.5, 10.5, 29.0], "elements": "O O Si O O O O O O O Si O O O Si Si O O Si Si O O Si Si O O Si O Si Si O Si Si Si Si Si O Si Si O Si O Si O O O O O Si O O O O O O Si O O O O O O O Si O O Si O O O O O Hf O O Hf O O O O O Hf Hf Hf O Hf O O O O Hf O O O Hf O O Hf Hf O O O O O O O Hf O O O Hf Hf Hf O O O O O O O O Hf O O O Hf Hf Hf O Hf O Hf O O Hf O O O O Hf Hf Hf O O O O O Ga Ga O O O O Ga O Ga O O O O Mo Ga Ga O O O Mo", "tags": "01011101001011010000100101111100011100000000010100001111011111011111100021121221221111222221221111221121121221112112212122112112122221121122122111111111111111111111111", "positions_angstrom": [[8.918, 8.432, 8.266], [3.266, 0.204, 12.069], [9.775, 1.052, 7.033], [7.739, 9.866, 10.019], [9.892, 8.49, 10.748], [5.6, 0.379, 10.966], [4.837, 8.443, 7.864], [0.079, 7.27, 13.095], [6.283, 1.078, 8.48], [0.777, 1.049, 6.445], [4.703, 6.873, 11.382], [5.702, 6.305, 5.436], [0.723, 0.545, 11.087], [4.938, 6.674, 9.82], [7.134, 6.383, 6.308], [1.69, 10.329, 12.176], [3.78, 4.45, 5.181], [2.109, 9.531, 5.32], [1.842, 8.138, 6.162], [5.511, 2.351, 7.835], [1.234, 0.13, 13.69], [2.535, 3.349, 7.135], [4.111, 5.93, 5.832], [8.559, 3.373, 10.295], [6.579, 3.515, 7.612], [1.695, 8.74, 11.836], [0.358, 1.563, 9.893], [3.314, 6.121, 11.611], [0.511, 7.685, 11.583], [8.555, 8.469, 9.847], [4.159, 5.885, 7.456], [8.142, 3.76, 7.334], [2.794, 3.078, 8.704], [2.522, 3.872, 13.461], [2.107, 5.253, 10.948], [9.476, 6.576, 14.03], [8.94, 2.442, 6.733], [2.239, 0.499, 6.019], [9.228, 8.556, 6.676], [8.087, 7.658, 5.906], [5.133, 6.892, 8.299], [8.111, 5.044, 6.309], [3.501, 2.99, 5.87], [4.367, 2.756, 8.903], [4.866, 2.257, 6.36], [10.059, 2.81, 10.568], [2.849, 6.98, 5.513], [8.014, 4.557, 11.253], [3.508, 9.333, 8.194], [3.264, 0.193, 7.3], [6.653, 6.576, 7.85], [2.259, 8.384, 7.731], [7.763, 7.174, 10.501], [0.931, 6.365, 10.73], [1.668, 4.234, 12.131], [4.318, 9.919, 11.144], [0.204, 7.961, 6.218], [2.462, 4.439, 9.594], [7.569, 2.091, 10.399], [5.934, 6.097, 12.076], [4.721, 8.455, 11.744], [1.542, 3.159, 14.591], [8.663, 4.085, 8.845], [6.838, 0.712, 9.974], [3.542, 9.706, 9.734], [8.211, 6.311, 13.088], [7.504, 6.042, 11.662], [1.785, 1.962, 9.247], [10.034, 5.344, 14.868], [9.102, 10.183, 6.424], [2.8, 1.732, 5.088], [9.939, 0.973, 8.653], [10.284, 8.015, 23.452], [3.26, 1.928, 18.512], [10.254, 7.61, 17.719], [6.784, 2.767, 23.454], [1.482, 5.2, 20.156], [1.537, 4.06, 23.826], [3.284, 1.292, 22.065], [8.476, 5.043, 20.263], [10.283, 9.266, 21.868], [3.284, 2.765, 23.452], [3.195, 3.473, 19.896], [10.027, 3.805, 19.727], [8.327, 2.494, 19.992], [1.226, 1.296, 18.415], [8.534, 1.621, 23.879], [3.284, 6.542, 22.067], [6.785, 6.542, 22.066], [8.533, 9.31, 23.826], [8.535, 5.429, 22.354], [9.108, 9.958, 16.844], [10.285, 6.544, 22.063], [1.533, 1.619, 23.877], [10.216, 3.916, 16.26], [4.93, 5.85, 16.387], [3.656, 2.793, 13.078], [1.356, 6.336, 18.462], [3.284, 8.016, 23.454], [5.034, 1.619, 23.878], [10.096, 0.146, 19.205], [4.047, 9.934, 17.893], [10.284, 1.293, 22.066], [1.984, 10.48, 19.95], [1.926, 5.63, 16.499], [5.035, 6.869, 23.878], [6.778, 8.956, 19.706], [6.783, 9.265, 21.87], [10.283, 4.016, 21.872], [7.26, 8.052, 17.718], [6.761, 3.859, 19.766], [6.18, 4.072, 16.447], [6.786, 8.014, 23.453], [1.6, 0.376, 16.457], [5.084, 2.547, 20.169], [5.03, 4.06, 23.827], [8.531, 4.061, 23.828], [6.329, 2.657, 17.914], [6.784, 1.292, 22.067], [5.005, 10.299, 20.239], [8.537, 6.869, 23.879], [5.034, 0.179, 22.354], [7.364, 0.586, 15.341], [1.276, 2.663, 19.941], [3.284, 4.016, 21.868], [3.286, 8.967, 19.662], [4.846, 6.196, 18.472], [1.533, 0.18, 22.351], [5.008, 5.115, 20.237], [5.034, 5.43, 22.354], [5.034, 9.31, 23.827], [8.533, 0.181, 22.353], [6.784, 4.014, 21.87], [3.395, 4.681, 18.33], [5.111, 1.174, 18.69], [1.532, 9.31, 23.824], [1.334, 7.958, 19.797], [7.06, 0.204, 18.741], [3.284, 9.264, 21.869], [10.284, 2.766, 23.454], [3.302, 9.871, 16.025], [1.533, 5.43, 22.354], [1.533, 6.869, 23.879], [8.33, 1.717, 13.046], [6.606, 5.158, 18.17], [8.607, 8.487, 20.031], [9.834, 2.034, 15.326], [10.349, 8.98, 19.968], [1.013, 1.389, 14.937], [4.42, 0.529, 15.028], [8.156, 3.727, 16.017], [8.889, 7.662, 15.167], [1.396, 2.937, 17.062], [2.814, 3.948, 16.647], [3.208, 5.144, 14.155], [4.644, 2.203, 14.431], [4.333, 3.174, 16.058], [9.838, 2.38, 18.027], [6.326, 3.003, 14.555], [3.141, 7.371, 18.253], [8.001, 2.012, 14.677], [3.34, 6.378, 15.44], [8.614, 1.16, 18.672], [3.24, 8.129, 15.252], [10.302, 4.95, 18.056], [5.171, 7.777, 19.697], [8.828, 8.289, 16.882]]}, "run_times": ["melt and quench of 2 cells with the learned potential PET-MAD, 64 runs (167 atoms): 2,276 to 6,122 s each on 4 vCPUs (AMD EPYC, Intel Xeon).", "r²SCAN relaxation, 128 runs (167 atoms): 87 to 890 s each on 16 vCPUs (AMD EPYC, Intel Xeon).", "HSE06 single point, 4 runs (167 atoms): 673 to 1,024 s each on 16 vCPUs (AMD EPYC, Intel Xeon)."]}